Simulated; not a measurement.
{"material": "amorphous Ti₀.₈Lu₀.₂O₁.₉ on GaN", "family": "amorphous insulators on GaN and silicon carbide", "design": {"channel": "GaN", "host": "Ti", "guest": "Lu", "share": 0.2, "nitrogen": 0}, "what": "one periodic stack of amorphous Ti₀.₈Lu₀.₂O₁.₉ and GaN(0001), with two interfaces", "formula": "Ga120Lu8Ti32H18N120O85", "method": "Quenched from the melt with the learned potential PET-MAD, and partly relaxed in r²SCAN with the channel's inner planes held. The barriers use this stack's line-up, HSE06 edges for the channel, and dielectric-dependent PBE0 edges for the vibrating glass. The channel is two mirrored halves, whose backs are capped with hydrogen and face each other across a gap.", "check_against_measurements": {"summary": "Barriers for holes were compared with 18 photoemission values from three groups, mostly of simple oxides on GaN. A change of insulator within one group's values was 0.63 eV off, against 1.03 eV for predicting no change, but among the metal oxides alone it was hardly better than predicting no change. Barriers for electrons failed the same check (1.6 eV off, no better than no change), and oxynitrides, the interface's own dipole and the other properties are unchecked.", "properties": {"barrier for holes": {"bar": "missed, with an error in a change of 0.63 eV, where 0.5 was allowed and predicting no change gives 1.03", "least_change_taken_as_resolved": "0.65 eV"}}, "failed": {"barrier for electrons": "an error in a change of 1.63 eV, against a bar of 0.50 and 1.60 for predicting no change"}}, "known_limit": "Against 12 measured cases on GaN and SiC, ten of this method's conduction edges were within about 0.8 eV, as often high as low. MgO's was about 3 eV too low, and that of an oxide of Al and Ti 1.5 eV too high. So a change in the barrier for electrons between insulators was no better than predicting none.", "caveats": ["By our own rule, a cell is partly crystallised if its cations' strongest Bragg peak is over half a perfect crystal's. Glassy ones have 0.15 to 0.4 of it, and some lie between.", "The hybrid's gaps of these glasses can miss those of real films by about 2 eV either way. Silica's is 9.9 eV against a measured 8.9 (Afanas'ev and Stesmans, 2000), and MgO's barriers on GaN are 2.3 eV for holes and 0.1 for electrons, against a measured 1.2 and 2.8 (Supardan and colleagues, 2019)."], "against_photoemission": "This very pair wasn't compared. In the check's TiO₂ on GaN, the insulator's conduction edge over the channel's valence edge is 0.53 eV above one group's measured value, and the barrier for holes is 0.34 eV above one group's measured value. This design may miss by another amount.", "quench_ps": 13.8, "partly_crystallised": false, "strongest_bragg_peak_of_the_cations": 0.304, "barriers_ev": {"electrons": 0.905, "holes": 0.542}, "r2scan_gap_at_one_k_point_ev": 2.394, "largest_force_left_ev_angstrom": 0.047, "structure_from_learned_potential": {"lattice_angstrom": [[9.567, 5.524, 0.0], [-9.567, 5.524, 0.0], [0.0, 0.0, 46.173]], "sites_fractional": [["Ga", 0.9996, 0.503, 0.6054], ["Ga", 0.163, 0.8364, 0.6061], ["Ga", 0.0023, 0.0052, 0.6069], ["Ga", 0.162, 0.3331, 0.6079], ["Ga", 0.3319, 0.6742, 0.6071], ["Ga", 0.3309, 0.1744, 0.6096], ["Ga", 0.5001, 0.5045, 0.6085], ["Ga", 0.6608, 0.8337, 0.6075], ["Ga", 0.5016, 0.0041, 0.6066], ["Ga", 0.6617, 0.3346, 0.6072], ["Ga", 0.8307, 0.6735, 0.6074], ["Ga", 0.8313, 0.172, 0.608], ["N", 0.1653, 0.671, 0.5925], ["N", 0.3329, 0.0065, 0.5956], ["N", 0.1668, 0.171, 0.5931], ["N", 0.3308, 0.5034, 0.5958], ["N", 0.4983, 0.8369, 0.5925], ["N", 0.4967, 0.3371, 0.5938], ["N", 0.6634, 0.6693, 0.5932], ["N", 0.8312, 0.0027, 0.5957], ["N", 0.6665, 0.1712, 0.5929], ["N", 0.8303, 0.504, 0.5949], ["N", 0.9972, 0.837, 0.5926], ["N", 0.998, 0.3348, 0.593], ["Ga", 0.1669, 0.6673, 0.5508], ["Ga", 0.3336, 0.0016, 0.552], ["Ga", 0.1673, 0.1673, 0.5513], ["Ga", 0.3332, 0.5003, 0.5522], ["Ga", 0.4999, 0.8337, 0.5509], ["Ga", 0.4991, 0.3336, 0.5517], ["Ga", 0.666, 0.6667, 0.5513], ["Ga", 0.833, 0.0003, 0.5521], ["Ga", 0.6671, 0.1674, 0.5511], ["Ga", 0.8326, 0.5005, 0.5517], ["Ga", 0.9994, 0.8336, 0.5509], ["Ga", 0.9999, 0.3329, 0.5511], ["N", 0.0, 0.5, 0.5376], ["N", 0.1667, 0.8333, 0.5376], ["N", 0.0, 0.0, 0.5376], ["N", 0.1667, 0.3333, 0.5376], ["N", 0.3333, 0.6667, 0.5376], ["N", 0.3333, 0.1667, 0.5376], ["N", 0.5, 0.5, 0.5376], ["N", 0.6667, 0.8333, 0.5376], ["N", 0.5, 0.0, 0.5376], ["N", 0.6667, 0.3333, 0.5376], ["N", 0.8333, 0.6667, 0.5376], ["N", 0.8333, 0.1667, 0.5376], ["Ga", 0.0, 0.5, 0.4952], ["Ga", 0.1667, 0.8333, 0.4952], ["Ga", 0.0, 0.0, 0.4952], ["Ga", 0.1667, 0.3333, 0.4952], ["Ga", 0.3333, 0.6667, 0.4952], ["Ga", 0.3333, 0.1667, 0.4952], ["Ga", 0.5, 0.5, 0.4952], ["Ga", 0.6667, 0.8333, 0.4952], ["Ga", 0.5, 0.0, 0.4952], ["Ga", 0.6667, 0.3333, 0.4952], ["Ga", 0.8333, 0.6667, 0.4952], ["Ga", 0.8333, 0.1667, 0.4952], ["N", 0.1667, 0.6667, 0.4813], ["N", 0.3333, 1.0, 0.4813], ["N", 0.1667, 0.1667, 0.4813], ["N", 0.3333, 0.5, 0.4813], ["N", 0.5, 0.8333, 0.4813], ["N", 0.5, 0.3333, 0.4813], ["N", 0.6667, 0.6667, 0.4813], ["N", 0.8333, 1.0, 0.4813], ["N", 0.6667, 0.1667, 0.4813], ["N", 0.8333, 0.5, 0.4813], ["N", 0.0, 0.8333, 0.4813], ["N", 1.0, 0.3333, 0.4813], ["Ga", 0.1667, 0.6667, 0.4389], ["Ga", 0.3333, 1.0, 0.4389], ["Ga", 0.1667, 0.1667, 0.4389], ["Ga", 0.3333, 0.5, 0.4389], ["Ga", 0.5, 0.8333, 0.4389], ["Ga", 0.5, 0.3333, 0.4389], ["Ga", 0.6667, 0.6667, 0.4389], ["Ga", 0.8333, 1.0, 0.4389], ["Ga", 0.6667, 0.1667, 0.4389], ["Ga", 0.8333, 0.5, 0.4389], ["Ga", 0.0, 0.8333, 0.4389], ["Ga", 1.0, 0.3333, 0.4389], ["N", 0.0, 0.5, 0.4251], ["N", 0.1667, 0.8333, 0.4251], ["N", 0.0, 0.0, 0.4251], ["N", 0.1667, 0.3333, 0.4251], ["N", 0.3333, 0.6667, 0.4251], ["N", 0.3333, 0.1667, 0.4251], ["N", 0.5, 0.5, 0.4251], ["N", 0.6667, 0.8333, 0.4251], ["N", 0.5, 0.0, 0.4251], ["N", 0.6667, 0.3333, 0.4251], ["N", 0.8333, 0.6667, 0.4251], ["N", 0.8333, 0.1667, 0.4251], ["Ga", 0.0, 0.5, 0.3827], ["Ga", 0.1667, 0.8333, 0.3827], ["Ga", 0.0, 0.0, 0.3827], ["Ga", 0.1667, 0.3333, 0.3827], ["Ga", 0.3333, 0.6667, 0.3827], ["Ga", 0.3333, 0.1667, 0.3827], ["Ga", 0.5, 0.5, 0.3827], ["Ga", 0.6667, 0.8333, 0.3827], ["Ga", 0.5, 0.0, 0.3827], ["Ga", 0.6667, 0.3333, 0.3827], ["Ga", 0.8333, 0.6667, 0.3827], ["Ga", 0.8333, 0.1667, 0.3827], ["N", 0.1667, 0.6667, 0.3688], ["N", 0.3333, 1.0, 0.3688], ["N", 0.1667, 0.1667, 0.3688], ["N", 0.3333, 0.5, 0.3688], ["N", 0.5, 0.8333, 0.3688], ["N", 0.5, 0.3333, 0.3688], ["N", 0.6667, 0.6667, 0.3688], ["N", 0.8333, 1.0, 0.3688], ["N", 0.6667, 0.1667, 0.3688], ["N", 0.8333, 0.5, 0.3688], ["N", 0.0, 0.8333, 0.3688], ["N", 1.0, 0.3333, 0.3688], ["H", 0.3333, 1.0, 0.3467], ["H", 0.1667, 0.1667, 0.3467], ["H", 0.3333, 0.5, 0.3467], ["H", 0.5, 0.8333, 0.3467], ["H", 0.6667, 0.6667, 0.3467], ["H", 0.6667, 0.1667, 0.3467], ["H", 0.8333, 0.5, 0.3467], ["H", 0.0, 0.8333, 0.3467], ["H", 1.0, 0.3333, 0.3467], ["Ga", 0.0024, 0.4984, 0.9998], ["Ga", 0.1664, 0.8375, 0.9998], ["Ga", 0.0019, 0.0043, 0.0013], ["Ga", 0.1706, 0.3347, 0.9998], ["Ga", 0.337, 0.6704, 0.0072], ["Ga", 0.3367, 0.1673, 0.9994], ["Ga", 0.5091, 0.5063, 0.9982], ["Ga", 0.6726, 0.8418, 0.9986], ["Ga", 0.5044, 0.0067, 0.999], ["Ga", 0.6731, 0.3416, 0.9993], ["Ga", 0.8404, 0.6719, 0.0014], ["Ga", 0.8354, 0.1704, 0.9987], ["N", 0.1681, 0.6691, 0.0131], ["N", 0.3361, 0.0016, 0.0135], ["N", 0.1719, 0.1692, 0.0141], ["N", 0.3402, 0.5042, 0.0137], ["N", 0.5034, 0.8386, 0.0139], ["N", 0.5038, 0.3373, 0.013], ["N", 0.6702, 0.6733, 0.0128], ["N", 0.8349, 0.0056, 0.0141], ["N", 0.6693, 0.1728, 0.0135], ["N", 0.8394, 0.5044, 0.0146], ["N", 0.0039, 0.8383, 0.0154], ["N", 0.0045, 0.3325, 0.0139], ["Ga", 0.1648, 0.6669, 0.0567], ["Ga", 0.3339, 0.0005, 0.0558], ["Ga", 0.1675, 0.1666, 0.0561], ["Ga", 0.3343, 0.4986, 0.0567], ["Ga", 0.5026, 0.8362, 0.0568], ["Ga", 0.5008, 0.3336, 0.0556], ["Ga", 0.6669, 0.6677, 0.0556], ["Ga", 0.8337, 0.0012, 0.0561], ["Ga", 0.6675, 0.168, 0.0557], ["Ga", 0.8337, 0.5002, 0.0564], ["Ga", 0.0005, 0.8341, 0.0568], ["Ga", 0.0001, 0.3323, 0.056], ["N", 0.0, 0.5, 0.0701], ["N", 0.1667, 0.8333, 0.0701], ["N", 0.0, 0.0, 0.0701], ["N", 0.1667, 0.3333, 0.0701], ["N", 0.3333, 0.6667, 0.0701], ["N", 0.3333, 0.1667, 0.0701], ["N", 0.5, 0.5, 0.0701], ["N", 0.6667, 0.8333, 0.0701], ["N", 0.5, 0.0, 0.0701], ["N", 0.6667, 0.3333, 0.0701], ["N", 0.8333, 0.6667, 0.0701], ["N", 0.8333, 0.1667, 0.0701], ["Ga", 0.0, 0.5, 0.1125], ["Ga", 0.1667, 0.8333, 0.1125], ["Ga", 0.0, 0.0, 0.1125], ["Ga", 0.1667, 0.3333, 0.1125], ["Ga", 0.3333, 0.6667, 0.1125], ["Ga", 0.3333, 0.1667, 0.1125], ["Ga", 0.5, 0.5, 0.1125], ["Ga", 0.6667, 0.8333, 0.1125], ["Ga", 0.5, 0.0, 0.1125], ["Ga", 0.6667, 0.3333, 0.1125], ["Ga", 0.8333, 0.6667, 0.1125], ["Ga", 0.8333, 0.1667, 0.1125], ["N", 0.1667, 0.6667, 0.1264], ["N", 0.3333, 1.0, 0.1264], ["N", 0.1667, 0.1667, 0.1264], ["N", 0.3333, 0.5, 0.1264], ["N", 0.5, 0.8333, 0.1264], ["N", 0.5, 0.3333, 0.1264], ["N", 0.6667, 0.6667, 0.1264], ["N", 0.8333, 1.0, 0.1264], ["N", 0.6667, 0.1667, 0.1264], ["N", 0.8333, 0.5, 0.1264], ["N", 0.0, 0.8333, 0.1264], ["N", 1.0, 0.3333, 0.1264], ["Ga", 0.1667, 0.6667, 0.1687], ["Ga", 0.3333, 1.0, 0.1687], ["Ga", 0.1667, 0.1667, 0.1687], ["Ga", 0.3333, 0.5, 0.1687], ["Ga", 0.5, 0.8333, 0.1687], ["Ga", 0.5, 0.3333, 0.1687], ["Ga", 0.6667, 0.6667, 0.1687], ["Ga", 0.8333, 1.0, 0.1687], ["Ga", 0.6667, 0.1667, 0.1687], ["Ga", 0.8333, 0.5, 0.1687], ["Ga", 0.0, 0.8333, 0.1687], ["Ga", 1.0, 0.3333, 0.1687], ["N", 0.0, 0.5, 0.1826], ["N", 0.1667, 0.8333, 0.1826], ["N", 0.0, 0.0, 0.1826], ["N", 0.1667, 0.3333, 0.1826], ["N", 0.3333, 0.6667, 0.1826], ["N", 0.3333, 0.1667, 0.1826], ["N", 0.5, 0.5, 0.1826], ["N", 0.6667, 0.8333, 0.1826], ["N", 0.5, 0.0, 0.1826], ["N", 0.6667, 0.3333, 0.1826], ["N", 0.8333, 0.6667, 0.1826], ["N", 0.8333, 0.1667, 0.1826], ["Ga", 0.0, 0.5, 0.225], ["Ga", 0.1667, 0.8333, 0.225], ["Ga", 0.0, 0.0, 0.225], ["Ga", 0.1667, 0.3333, 0.225], ["Ga", 0.3333, 0.6667, 0.225], ["Ga", 0.3333, 0.1667, 0.225], ["Ga", 0.5, 0.5, 0.225], ["Ga", 0.6667, 0.8333, 0.225], ["Ga", 0.5, 0.0, 0.225], ["Ga", 0.6667, 0.3333, 0.225], ["Ga", 0.8333, 0.6667, 0.225], ["Ga", 0.8333, 0.1667, 0.225], ["N", 0.1667, 0.6667, 0.2389], ["N", 0.3333, 1.0, 0.2389], ["N", 0.1667, 0.1667, 0.2389], ["N", 0.3333, 0.5, 0.2389], ["N", 0.5, 0.8333, 0.2389], ["N", 0.5, 0.3333, 0.2389], ["N", 0.6667, 0.6667, 0.2389], ["N", 0.8333, 1.0, 0.2389], ["N", 0.6667, 0.1667, 0.2389], ["N", 0.8333, 0.5, 0.2389], ["N", 0.0, 0.8333, 0.2389], ["N", 1.0, 0.3333, 0.2389], ["H", 0.3333, 1.0, 0.261], ["H", 0.1667, 0.1667, 0.261], ["H", 0.3333, 0.5, 0.261], ["H", 0.5, 0.8333, 0.261], ["H", 0.6667, 0.6667, 0.261], ["H", 0.6667, 0.1667, 0.261], ["H", 0.8333, 0.5, 0.261], ["H", 0.0, 0.8333, 0.261], ["H", 1.0, 0.3333, 0.261], ["O", 0.5448, 0.2217, 0.6947], ["O", 0.0464, 0.5579, 0.7418], ["O", 0.2279, 0.7752, 0.8967], ["O", 0.8601, 0.6912, 0.9623], ["O", 0.8775, 0.7536, 0.7394], ["Ti", 0.2102, 0.9936, 0.7599], ["O", 0.9927, 0.7274, 0.8666], ["Ti", 0.6549, 0.3361, 0.7849], ["O", 0.0764, 0.0037, 0.6975], ["O", 0.9849, 0.9933, 0.962], ["O", 0.0428, 0.0141, 0.6464], ["O", 0.4198, 0.9036, 0.7421], ["Ti", 0.2268, 0.5565, 0.8301], ["Ti", 0.3544, 0.3372, 0.944], ["O", 0.0766, 0.3665, 0.8187], ["O", 0.5401, 0.0096, 0.6459], ["O", 0.7722, 0.9374, 0.7439], ["Ti", 0.9914, 0.8488, 0.6684], ["O", 0.3982, 0.6024, 0.8125], ["O", 0.0176, 0.7021, 0.6909], ["O", 0.8959, 0.514, 0.9124], ["O", 0.0685, 0.0397, 0.7555], ["Ti", 0.654, 0.6837, 0.674], ["O", 0.1255, 0.8113, 0.6455], ["O", 0.4306, 0.9719, 0.8409], ["O", 0.8415, 0.4377, 0.8092], ["O", 0.1226, 0.5134, 0.6919], ["O", 0.438, 0.0753, 0.8915], ["O", 0.1375, 0.9658, 0.9126], ["O", 0.373, 0.7111, 0.8573], ["Ti", 0.3537, 0.0871, 0.8314], ["Ti", 0.1077, 0.2483, 0.8479], ["Ti", 0.0428, 0.6261, 0.8858], ["O", 0.9034, 0.0287, 0.797], ["Lu", 0.7144, 0.6359, 0.7739], ["O", 0.3108, 0.6309, 0.7419], ["O", 0.3449, 0.3143, 0.6977], ["Lu", 0.4395, 0.3766, 0.7441], ["O", 0.1577, 0.1811, 0.8173], ["O", 0.653, 0.9339, 0.8486], ["Ti", 0.8634, 0.8683, 0.8159], ["O", 0.2388, 0.3275, 0.7607], ["Ti", 0.9979, 0.3472, 0.6714], ["O", 0.5653, 0.4285, 0.7901], ["Ti", 0.1487, 0.6726, 0.6683], ["O", 0.1519, 0.8097, 0.7573], ["Ti", 0.7864, 0.0904, 0.7706], ["O", 0.7144, 0.2586, 0.8546], ["O", 0.0305, 0.5069, 0.6448], ["Ti", 0.0893, 0.1873, 0.7812], ["Ti", 0.833, 0.0229, 0.8715], ["O", 0.268, 0.4031, 0.8579], ["Ti", 0.1671, 0.1868, 0.6755], ["O", 0.5479, 0.5986, 0.7474], ["Ti", 0.8881, 0.3429, 0.8352], ["O", 0.6611, 0.8794, 0.9602], ["O", 0.3427, 0.344, 0.9059], ["Ti", 0.6677, 0.1849, 0.6712], ["O", 0.6013, 0.9415, 0.7887], ["O", 0.0401, 0.5018, 0.8592], ["O", 0.5486, 0.5914, 0.8615], ["O", 0.5076, 0.8967, 0.909], ["Lu", 0.5377, 0.7862, 0.7444], ["O", 0.8231, 0.8246, 0.6906], ["O", 0.7131, 0.3875, 0.9595], ["O", 0.5994, 0.4054, 0.8947], ["Ti", 0.6093, 0.0441, 0.8196], ["Ti", 0.502, 0.3522, 0.6733], ["O", 0.1716, 0.6441, 0.808], ["Lu", 0.8575, 0.5259, 0.7156], ["O", 0.5027, 0.0096, 0.9593], ["O", 0.5288, 0.5124, 0.6487], ["O", 0.7934, 0.5015, 0.7597], ["O", 0.6878, 0.1416, 0.7482], ["O", 0.8356, 0.3342, 0.6924], ["Ti", 0.518, 0.0996, 0.729], ["O", 0.9153, 0.2038, 0.8575], ["O", 0.8664, 0.8773, 0.8555], ["Ti", 0.4371, 0.4028, 0.8714], ["O", 0.192, 0.9838, 0.8519], ["Ti", 0.2441, 0.7426, 0.7322], ["O", 0.2166, 0.3453, 0.9616], ["O", 0.7841, 0.0126, 0.9074], ["O", 0.2825, 0.0557, 0.7945], ["O", 0.3295, 0.7194, 0.6461], ["Ti", 0.9136, 0.9159, 0.727], ["Lu", 0.3305, 0.9895, 0.9326], ["Ti", 0.659, 0.006, 0.9368], ["O", 0.3503, 0.1749, 0.9584], ["O", 0.5617, 0.2717, 0.7493], ["O", 0.1252, 0.299, 0.6476], ["O", 0.6156, 0.8017, 0.6469], ["Lu", 0.1276, 0.416, 0.7347], ["O", 0.7031, 0.2156, 0.9134], ["Lu", 0.736, 0.5717, 0.9262], ["O", 0.3287, 0.2154, 0.6493], ["Ti", 0.8385, 0.3559, 0.9408], ["O", 0.6791, 0.7518, 0.8086], ["O", 0.3043, 0.7933, 0.6932], ["Ti", 0.4889, 0.8484, 0.6709], ["Ti", 0.5321, 0.7117, 0.8378], ["O", 0.3357, 0.0854, 0.7328], ["O", 0.4326, 0.2614, 0.8502], ["O", 0.5476, 0.171, 0.8064], ["Ti", 0.3993, 0.8693, 0.8785], ["O", 0.5192, 0.4932, 0.9575], ["O", 0.8276, 0.7169, 0.6465], ["Ti", 0.603, 0.2413, 0.8857], ["O", 0.6442, 0.5145, 0.6946], ["O", 0.8038, 0.1764, 0.9592], ["Lu", 0.9989, 0.6235, 0.7838], ["O", 0.9956, 0.4593, 0.9614], ["O", 0.1549, 0.8502, 0.9603], ["Ti", 0.0471, 0.9199, 0.8776], ["O", 0.5444, 0.7438, 0.6964], ["O", 0.0618, 0.2539, 0.698], ["O", 0.9713, 0.2396, 0.7616], ["O", 0.8316, 0.2068, 0.6478], ["O", 0.7881, 0.1814, 0.8066], ["O", 0.6261, 0.3052, 0.6467], ["O", 0.8777, 0.7833, 0.9111], ["Ti", 0.9953, 0.8616, 0.9423], ["O", 0.0441, 0.0958, 0.8751], ["O", 0.9222, 0.7621, 0.7985], ["O", 0.5893, 0.0213, 0.6965]]}, "structure_after_r2scan": {"lattice_angstrom": [[9.567, 5.524, 0.0], [-9.567, 5.524, 0.0], [0.0, 0.0, 46.173]], "sites_fractional": [["Ga", 0.0, 0.4985, 0.6056], ["Ga", 0.1628, 0.8317, 0.6066], ["Ga", 0.0028, 0.001, 0.6073], ["Ga", 0.1617, 0.3284, 0.6081], ["Ga", 0.3318, 0.67, 0.6071], ["Ga", 0.331, 0.1697, 0.6094], ["Ga", 0.5, 0.4997, 0.6087], ["Ga", 0.6606, 0.8293, 0.6079], ["Ga", 0.5018, 0.9997, 0.607], ["Ga", 0.6614, 0.3296, 0.6075], ["Ga", 0.8306, 0.6692, 0.6074], ["Ga", 0.8312, 0.1676, 0.6078], ["N", 0.1652, 0.6671, 0.5925], ["N", 0.3328, 0.0019, 0.5956], ["N", 0.1668, 0.167, 0.5931], ["N", 0.3308, 0.4993, 0.5958], ["N", 0.4986, 0.8331, 0.5926], ["N", 0.4972, 0.3332, 0.5938], ["N", 0.6631, 0.6654, 0.5934], ["N", 0.8314, 0.9984, 0.5957], ["N", 0.6662, 0.1671, 0.593], ["N", 0.8303, 0.4996, 0.5951], ["N", 0.9976, 0.8331, 0.5928], ["N", 0.9982, 0.3307, 0.5929], ["Ga", 0.1669, 0.667, 0.5509], ["Ga", 0.3335, 0.0009, 0.5522], ["Ga", 0.1672, 0.1669, 0.5514], ["Ga", 0.3331, 0.4997, 0.5524], ["Ga", 0.5, 0.8334, 0.5511], ["Ga", 0.4993, 0.3333, 0.5518], ["Ga", 0.6659, 0.6664, 0.5515], ["Ga", 0.833, 0.9997, 0.5523], ["Ga", 0.6669, 0.1669, 0.5513], ["Ga", 0.8325, 0.5, 0.5519], ["Ga", 0.9996, 0.8333, 0.5511], ["Ga", 1.0, 0.3325, 0.5512], ["N", 0.0, 0.5, 0.5376], ["N", 0.1667, 0.8333, 0.5376], ["N", 0.0, 0.0, 0.5376], ["N", 0.1667, 0.3333, 0.5376], ["N", 0.3333, 0.6667, 0.5376], ["N", 0.3333, 0.1667, 0.5376], ["N", 0.5, 0.5, 0.5376], ["N", 0.6667, 0.8333, 0.5376], ["N", 0.5, 0.0, 0.5376], ["N", 0.6667, 0.3333, 0.5376], ["N", 0.8333, 0.6667, 0.5376], ["N", 0.8333, 0.1667, 0.5376], ["Ga", 0.0, 0.5, 0.4952], ["Ga", 0.1667, 0.8333, 0.4952], ["Ga", 0.0, 0.0, 0.4952], ["Ga", 0.1667, 0.3333, 0.4952], ["Ga", 0.3333, 0.6667, 0.4952], ["Ga", 0.3333, 0.1667, 0.4952], ["Ga", 0.5, 0.5, 0.4952], ["Ga", 0.6667, 0.8333, 0.4952], ["Ga", 0.5, 0.0, 0.4952], ["Ga", 0.6667, 0.3333, 0.4952], ["Ga", 0.8333, 0.6667, 0.4952], ["Ga", 0.8333, 0.1667, 0.4952], ["N", 0.1667, 0.6667, 0.4813], ["N", 0.3333, 1.0, 0.4813], ["N", 0.1667, 0.1667, 0.4813], ["N", 0.3333, 0.5, 0.4813], ["N", 0.5, 0.8333, 0.4813], ["N", 0.5, 0.3333, 0.4813], ["N", 0.6667, 0.6667, 0.4813], ["N", 0.8333, 1.0, 0.4813], ["N", 0.6667, 0.1667, 0.4813], ["N", 0.8333, 0.5, 0.4813], ["N", 0.0, 0.8333, 0.4813], ["N", 1.0, 0.3333, 0.4813], ["Ga", 0.1667, 0.6667, 0.4389], ["Ga", 0.3333, 1.0, 0.4389], ["Ga", 0.1667, 0.1667, 0.4389], ["Ga", 0.3333, 0.5, 0.4389], ["Ga", 0.5, 0.8333, 0.4389], ["Ga", 0.5, 0.3333, 0.4389], ["Ga", 0.6667, 0.6667, 0.4389], ["Ga", 0.8333, 1.0, 0.4389], ["Ga", 0.6667, 0.1667, 0.4389], ["Ga", 0.8333, 0.5, 0.4389], ["Ga", 0.0, 0.8333, 0.4389], ["Ga", 1.0, 0.3333, 0.4389], ["N", 0.0, 0.5, 0.4251], ["N", 0.1667, 0.8333, 0.4251], ["N", 0.0, 0.0, 0.4251], ["N", 0.1667, 0.3333, 0.4251], ["N", 0.3333, 0.6667, 0.4251], ["N", 0.3333, 0.1667, 0.4251], ["N", 0.5, 0.5, 0.4251], ["N", 0.6667, 0.8333, 0.4251], ["N", 0.5, 0.0, 0.4251], ["N", 0.6667, 0.3333, 0.4251], ["N", 0.8333, 0.6667, 0.4251], ["N", 0.8333, 0.1667, 0.4251], ["Ga", 0.0, 0.5, 0.3827], ["Ga", 0.1667, 0.8333, 0.3827], ["Ga", 0.0, 0.0, 0.3827], ["Ga", 0.1667, 0.3333, 0.3827], ["Ga", 0.3333, 0.6667, 0.3827], ["Ga", 0.3333, 0.1667, 0.3827], ["Ga", 0.5, 0.5, 0.3827], ["Ga", 0.6667, 0.8333, 0.3827], ["Ga", 0.5, 0.0, 0.3827], ["Ga", 0.6667, 0.3333, 0.3827], ["Ga", 0.8333, 0.6667, 0.3827], ["Ga", 0.8333, 0.1667, 0.3827], ["N", 0.1667, 0.6667, 0.3688], ["N", 0.3333, 1.0, 0.3688], ["N", 0.1667, 0.1667, 0.3688], ["N", 0.3333, 0.5, 0.3688], ["N", 0.5, 0.8333, 0.3688], ["N", 0.5, 0.3333, 0.3688], ["N", 0.6667, 0.6667, 0.3688], ["N", 0.8333, 1.0, 0.3688], ["N", 0.6667, 0.1667, 0.3688], ["N", 0.8333, 0.5, 0.3688], ["N", 0.0, 0.8333, 0.3688], ["N", 1.0, 0.3333, 0.3688], ["H", 0.3333, 1.0, 0.3467], ["H", 0.1667, 0.1667, 0.3467], ["H", 0.3333, 0.5, 0.3467], ["H", 0.5, 0.8333, 0.3467], ["H", 0.6667, 0.6667, 0.3467], ["H", 0.6667, 0.1667, 0.3467], ["H", 0.8333, 0.5, 0.3467], ["H", 0.0, 0.8333, 0.3467], ["H", 1.0, 0.3333, 0.3467], ["Ga", 0.9995, 0.4945, 0.9996], ["Ga", 0.1648, 0.8341, 0.9999], ["Ga", 1.0, 0.0004, 0.0007], ["Ga", 0.1691, 0.332, 0.9998], ["Ga", 0.336, 0.6683, 0.0068], ["Ga", 0.3348, 0.1643, 0.9995], ["Ga", 0.5075, 0.5031, 0.9978], ["Ga", 0.6702, 0.8381, 0.9988], ["Ga", 0.5029, 0.0035, 0.9991], ["Ga", 0.6709, 0.3378, 0.9996], ["Ga", 0.8388, 0.6685, 0.0014], ["Ga", 0.8337, 0.1666, 0.9989], ["N", 0.1661, 0.6654, 0.0131], ["N", 0.3345, 0.999, 0.0137], ["N", 0.1696, 0.166, 0.0139], ["N", 0.3394, 0.5021, 0.0134], ["N", 0.5021, 0.8361, 0.0142], ["N", 0.5019, 0.3346, 0.013], ["N", 0.6687, 0.6699, 0.0128], ["N", 0.8338, 0.0021, 0.014], ["N", 0.668, 0.1698, 0.0137], ["N", 0.8374, 0.5011, 0.0147], ["N", 0.0023, 0.8353, 0.0154], ["N", 0.0031, 0.3297, 0.014], ["Ga", 0.1645, 0.6665, 0.0565], ["Ga", 0.3337, 0.0003, 0.0558], ["Ga", 0.167, 0.166, 0.0559], ["Ga", 0.3343, 0.4984, 0.0565], ["Ga", 0.5023, 0.8358, 0.0567], ["Ga", 0.5005, 0.3333, 0.0556], ["Ga", 0.6667, 0.6672, 0.0555], ["Ga", 0.8336, 0.0008, 0.0559], ["Ga", 0.6672, 0.1676, 0.0557], ["Ga", 0.8335, 0.4998, 0.0563], ["Ga", 0.0002, 0.8339, 0.0567], ["Ga", 0.9999, 0.332, 0.0559], ["N", 0.0, 0.5, 0.0701], ["N", 0.1667, 0.8333, 0.0701], ["N", 0.0, 0.0, 0.0701], ["N", 0.1667, 0.3333, 0.0701], ["N", 0.3333, 0.6667, 0.0701], ["N", 0.3333, 0.1667, 0.0701], ["N", 0.5, 0.5, 0.0701], ["N", 0.6667, 0.8333, 0.0701], ["N", 0.5, 0.0, 0.0701], ["N", 0.6667, 0.3333, 0.0701], ["N", 0.8333, 0.6667, 0.0701], ["N", 0.8333, 0.1667, 0.0701], ["Ga", 0.0, 0.5, 0.1125], ["Ga", 0.1667, 0.8333, 0.1125], ["Ga", 0.0, 0.0, 0.1125], ["Ga", 0.1667, 0.3333, 0.1125], ["Ga", 0.3333, 0.6667, 0.1125], ["Ga", 0.3333, 0.1667, 0.1125], ["Ga", 0.5, 0.5, 0.1125], ["Ga", 0.6667, 0.8333, 0.1125], ["Ga", 0.5, 0.0, 0.1125], ["Ga", 0.6667, 0.3333, 0.1125], ["Ga", 0.8333, 0.6667, 0.1125], ["Ga", 0.8333, 0.1667, 0.1125], ["N", 0.1667, 0.6667, 0.1264], ["N", 0.3333, 1.0, 0.1264], ["N", 0.1667, 0.1667, 0.1264], ["N", 0.3333, 0.5, 0.1264], ["N", 0.5, 0.8333, 0.1264], ["N", 0.5, 0.3333, 0.1264], ["N", 0.6667, 0.6667, 0.1264], ["N", 0.8333, 1.0, 0.1264], ["N", 0.6667, 0.1667, 0.1264], ["N", 0.8333, 0.5, 0.1264], ["N", 0.0, 0.8333, 0.1264], ["N", 1.0, 0.3333, 0.1264], ["Ga", 0.1667, 0.6667, 0.1687], ["Ga", 0.3333, 1.0, 0.1687], ["Ga", 0.1667, 0.1667, 0.1687], ["Ga", 0.3333, 0.5, 0.1687], ["Ga", 0.5, 0.8333, 0.1687], ["Ga", 0.5, 0.3333, 0.1687], ["Ga", 0.6667, 0.6667, 0.1687], ["Ga", 0.8333, 1.0, 0.1687], ["Ga", 0.6667, 0.1667, 0.1687], ["Ga", 0.8333, 0.5, 0.1687], ["Ga", 0.0, 0.8333, 0.1687], ["Ga", 1.0, 0.3333, 0.1687], ["N", 0.0, 0.5, 0.1826], ["N", 0.1667, 0.8333, 0.1826], ["N", 0.0, 0.0, 0.1826], ["N", 0.1667, 0.3333, 0.1826], ["N", 0.3333, 0.6667, 0.1826], ["N", 0.3333, 0.1667, 0.1826], ["N", 0.5, 0.5, 0.1826], ["N", 0.6667, 0.8333, 0.1826], ["N", 0.5, 0.0, 0.1826], ["N", 0.6667, 0.3333, 0.1826], ["N", 0.8333, 0.6667, 0.1826], ["N", 0.8333, 0.1667, 0.1826], ["Ga", 0.0, 0.5, 0.225], ["Ga", 0.1667, 0.8333, 0.225], ["Ga", 0.0, 0.0, 0.225], ["Ga", 0.1667, 0.3333, 0.225], ["Ga", 0.3333, 0.6667, 0.225], ["Ga", 0.3333, 0.1667, 0.225], ["Ga", 0.5, 0.5, 0.225], ["Ga", 0.6667, 0.8333, 0.225], ["Ga", 0.5, 0.0, 0.225], ["Ga", 0.6667, 0.3333, 0.225], ["Ga", 0.8333, 0.6667, 0.225], ["Ga", 0.8333, 0.1667, 0.225], ["N", 0.1667, 0.6667, 0.2389], ["N", 0.3333, 1.0, 0.2389], ["N", 0.1667, 0.1667, 0.2389], ["N", 0.3333, 0.5, 0.2389], ["N", 0.5, 0.8333, 0.2389], ["N", 0.5, 0.3333, 0.2389], ["N", 0.6667, 0.6667, 0.2389], ["N", 0.8333, 1.0, 0.2389], ["N", 0.6667, 0.1667, 0.2389], ["N", 0.8333, 0.5, 0.2389], ["N", 0.0, 0.8333, 0.2389], ["N", 1.0, 0.3333, 0.2389], ["H", 0.3333, 1.0, 0.261], ["H", 0.1667, 0.1667, 0.261], ["H", 0.3333, 0.5, 0.261], ["H", 0.5, 0.8333, 0.261], ["H", 0.6667, 0.6667, 0.261], ["H", 0.6667, 0.1667, 0.261], ["H", 0.8333, 0.5, 0.261], ["H", 0.0, 0.8333, 0.261], ["H", 1.0, 0.3333, 0.261], ["O", 0.5476, 0.2103, 0.6956], ["O", 0.0376, 0.5306, 0.7425], ["O", 0.2171, 0.7507, 0.8973], ["O", 0.8567, 0.6787, 0.9624], ["O", 0.8692, 0.7213, 0.7394], ["Ti", 0.2085, 0.9657, 0.7599], ["O", 0.9849, 0.7043, 0.8665], ["Ti", 0.6449, 0.3058, 0.7852], ["O", 0.0725, 0.9849, 0.6974], ["O", 0.9837, 0.9821, 0.9615], ["O", 0.0421, 0.0031, 0.6465], ["O", 0.4208, 0.8759, 0.7425], ["Ti", 0.22, 0.534, 0.8319], ["Ti", 0.3509, 0.3292, 0.9441], ["O", 0.0674, 0.3472, 0.8208], ["O", 0.5381, 0.999, 0.6461], ["O", 0.7665, 0.9103, 0.7441], ["Ti", 0.9908, 0.8346, 0.6687], ["O", 0.3892, 0.5786, 0.8137], ["O", 0.0149, 0.6859, 0.6907], ["O", 0.8818, 0.4935, 0.9126], ["O", 0.0632, 0.0062, 0.7553], ["Ti", 0.6512, 0.6655, 0.6741], ["O", 0.125, 0.7998, 0.6458], ["O", 0.4197, 0.9417, 0.8413], ["O", 0.8342, 0.4083, 0.8092], ["O", 0.1194, 0.4966, 0.6921], ["O", 0.4291, 0.0559, 0.8909], ["O", 0.1335, 0.9484, 0.9122], ["O", 0.3666, 0.6852, 0.8591], ["Ti", 0.35, 0.0638, 0.8318], ["Ti", 0.0982, 0.2243, 0.8477], ["Ti", 0.0325, 0.604, 0.8867], ["O", 0.8946, 0.9972, 0.7963], ["Lu", 0.7071, 0.6046, 0.7747], ["O", 0.3049, 0.6023, 0.7419], ["O", 0.3418, 0.2932, 0.6979], ["Lu", 0.4295, 0.3507, 0.7435], ["O", 0.147, 0.1586, 0.8167], ["O", 0.6452, 0.9066, 0.849], ["Ti", 0.8545, 0.8386, 0.8162], ["O", 0.2292, 0.2972, 0.7594], ["Ti", 0.9975, 0.3337, 0.6708], ["O", 0.561, 0.4013, 0.7919], ["Ti", 0.1481, 0.6593, 0.6688], ["O", 0.1509, 0.7816, 0.759], ["Ti", 0.7795, 0.0647, 0.7717], ["O", 0.7108, 0.2458, 0.8565], ["O", 0.0317, 0.4955, 0.6447], ["Ti", 0.0816, 0.1539, 0.7801], ["Ti", 0.8245, 0.998, 0.8718], ["O", 0.2594, 0.3784, 0.858], ["Ti", 0.1626, 0.1687, 0.6753], ["O", 0.5417, 0.5703, 0.7481], ["Ti", 0.8821, 0.3221, 0.8367], ["O", 0.6549, 0.8668, 0.9604], ["O", 0.3274, 0.322, 0.9063], ["Ti", 0.666, 0.1711, 0.6715], ["O", 0.5939, 0.911, 0.7887], ["O", 0.0292, 0.4769, 0.8609], ["O", 0.5418, 0.5668, 0.8624], ["O", 0.4978, 0.8795, 0.9102], ["Lu", 0.5341, 0.7579, 0.7451], ["O", 0.8208, 0.8062, 0.6911], ["O", 0.7043, 0.3726, 0.9598], ["O", 0.5846, 0.3816, 0.8965], ["Ti", 0.5988, 0.0118, 0.8197], ["Ti", 0.4998, 0.3357, 0.673], ["O", 0.1647, 0.6231, 0.81], ["Lu", 0.856, 0.5078, 0.7161], ["O", 0.4982, 0.0008, 0.9597], ["O", 0.5259, 0.4992, 0.6487], ["O", 0.7814, 0.4673, 0.7596], ["O", 0.6804, 0.1185, 0.7494], ["O", 0.8345, 0.3177, 0.6923], ["Ti", 0.5134, 0.0752, 0.7289], ["O", 0.9039, 0.1762, 0.8572], ["O", 0.8584, 0.8522, 0.8557], ["Ti", 0.427, 0.3787, 0.8721], ["O", 0.1837, 0.961, 0.8512], ["Ti", 0.2459, 0.7214, 0.733], ["O", 0.2144, 0.3401, 0.9616], ["O", 0.775, 0.9933, 0.9077], ["O", 0.2813, 0.0386, 0.7941], ["O", 0.3292, 0.7091, 0.6462], ["Ti", 0.9056, 0.886, 0.7276], ["Lu", 0.3281, 0.9827, 0.9329], ["Ti", 0.653, 0.9931, 0.9367], ["O", 0.3459, 0.1667, 0.9586], ["O", 0.5371, 0.2348, 0.7512], ["O", 0.1243, 0.2876, 0.6474], ["O", 0.615, 0.7925, 0.6471], ["Lu", 0.1183, 0.3907, 0.7346], ["O", 0.6907, 0.1938, 0.9151], ["Lu", 0.7273, 0.5556, 0.9268], ["O", 0.3284, 0.2034, 0.6491], ["Ti", 0.83, 0.3399, 0.9413], ["O", 0.6703, 0.7216, 0.8091], ["O", 0.3024, 0.7736, 0.6939], ["Ti", 0.4895, 0.8337, 0.6706], ["Ti", 0.5248, 0.6866, 0.8388], ["O", 0.3244, 0.0398, 0.7302], ["O", 0.4227, 0.2387, 0.8505], ["O", 0.5406, 0.143, 0.8083], ["Ti", 0.3884, 0.8447, 0.8794], ["O", 0.5175, 0.4858, 0.9572], ["O", 0.8252, 0.7048, 0.6465], ["Ti", 0.5949, 0.2222, 0.8866], ["O", 0.6417, 0.5005, 0.6941], ["O", 0.801, 0.1645, 0.9596], ["Lu", 0.9932, 0.5946, 0.7845], ["O", 0.9872, 0.4497, 0.9616], ["O", 0.153, 0.8402, 0.9605], ["Ti", 0.04, 0.8972, 0.8774], ["O", 0.5414, 0.7247, 0.6963], ["O", 0.0584, 0.2352, 0.6974], ["O", 0.9642, 0.2113, 0.7622], ["O", 0.8299, 0.1963, 0.6475], ["O", 0.7774, 0.1498, 0.8077], ["O", 0.6236, 0.2931, 0.6469], ["O", 0.874, 0.7671, 0.911], ["Ti", 0.9926, 0.8485, 0.9421], ["O", 0.0346, 0.0718, 0.8749], ["O", 0.9136, 0.7317, 0.799], ["O", 0.5873, 0.0054, 0.6962]]}, "definitions": "The barrier for holes is the channel's valence edge less the insulator's, and that for electrons is the insulator's conduction edge less the channel's. By our own rule, the glass's valence edge passes over one filled level for every 20 anions, which in oxides usually puts it 0.2 to 0.7 eV under the highest, and with nitrogen can put it further. Its conduction edge passes over up to as many empty levels that are spread over fewer than ten atoms.", "run_times": ["r²SCAN and HSE06 on the channel's crystal (4 atoms): 11 s on 16 vCPUs (Intel Xeon).", "melt, quench and vibrations of the glass with PET-MAD, 6 runs (116 atoms): 1,855 to 2,951 s each on 4 vCPUs (AMD EPYC).", "r²SCAN relaxation of the glass in the DFT code, 6 runs (116 atoms): 301 to 1,488 s each on 16 vCPUs (Intel Xeon).", "levels of the glass in the DFT code, once with HSE06 and twice with dielectric-dependent PBE0, 6 runs (116 atoms): 698 to 1,049 s each on 16 vCPUs (Intel Xeon).", "melt and quench of the insulator on the channel with PET-MAD, 10 runs (293 atoms): 819 to 1,983 s each on 16 vCPUs (AMD EPYC, Intel Xeon).", "r²SCAN relaxation of the stack in the DFT code, 10 runs (383 atoms): 527 to 1,035 s each on 16 vCPUs (Intel Xeon)."]}